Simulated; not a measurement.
{"formula": "La2RhPd3In2", "space_group": "P3m1", "property": "optical response and colour of a metal", "method": {"name": "r²SCAN", "program": "dft", "known_error": "In our tests on 21 metals, its reflectance near 633 nm missed the measured one by 4 percentage points in the median, but by 19 to 28 in copper, TiN and AuAl₂, and in an earlier test by 38 in VN."}, "notes": ["The spectrum is that of independent particles, without local fields or spin–orbit coupling. The free electrons' damping isn't calculated, but taken as 0.1 eV. The transitions between bands are smeared by 0.1 eV, and their lifetimes, which would smooth peaks and dips, are left out.", "A reflectance is a flat surface's at normal incidence, and the colour is that of its mirror reflection in daylight. They and ε are means over polarisations. The film is free-standing and has that mean ε, and the sunlight is AM1.5G. The sphere is far smaller than the wavelength, and a value for a range is a mean over photon energy. The dip is the lowest clear local minimum from 390 to 750 nm, and its place is only rough.", "r²SCAN misplaces the f levels of La, so the transitions from or to them are unreliable.", "The lowest plasmon is taken as the first energy at which ε₁ rises through zero with an ε₂ under 2, or under 5 if that zero is sharp. The strongest peak of energy loss can lie far higher. Over 8 eV ε₁ often grazes zero, so the plasmon can be many eV wide, and another zero could have counted. Its energy hasn't been tested against measurement."], "structure": {"cell": {"a": 4.629, "c": 9.415}, "sites": [["La", "1a", 0, 0, 0], ["La", "1b", "1/3", "2/3", 0.4885], ["Rh", "1a", 0, 0, 0.3167], ["Pd", "1a", 0, 0, 0.672], ["Pd", "1b", "1/3", "2/3", 0.1648], ["Pd", "1b", "1/3", "2/3", 0.8218], ["In", "1c", "2/3", "1/3", 0.2531], ["In", "1c", "2/3", "1/3", 0.7461]], "relaxed_in": "r²SCAN", "starting_structure": "a calculated one from the Open Quantum Materials Database"}, "values": {"unscreened_plasma_energy_of_free_electrons_eV": 4.19, "least_unscreened_plasma_energy_over_polarisations_eV": 3.04, "polarisation_of_plasmon_and_onset": "across c", "lowest_plasmon_eV": 11.46, "interband_onset_eV": null, "reflectance_percent": {"450 nm": 46, "550 nm": 43, "633 nm": 51, "650 nm": 54}, "permittivity_at_633_nm": {"ε1": -3.3, "ε2": 11}, "dip_in_reflectance": {"wavelength_nm": 540, "reflectance_percent": 43}, "interband_ε2": {"0.5 eV": 91, "0.75 eV": 42, "1 eV": 25, "1.25 eV": 18, "1.5 eV": 16, "2 eV": 10, "3 eV": 9.3, "5 eV": 7.0}, "plasmonic_quality_−ε1/ε2_at_633_nm": 0.31, "colour_CIELAB": {"L*": 73, "a*": 5, "b*": -1, "C*": 5}, "sunlight_absorbed_by_an_opaque_piece_percent": 40, "daylight_through_a_10_nm_film_percent": 38, "width_of_hyperbolic_range_eV": 0.0, "absorption_of_a_small_sphere_in_water_um2_per_um3": {"400 to 700 nm": 23, "700 to 1350 nm": 6.3}, "mean_interband_ε2_from_800_to_2500_nm": 33}, "ground_state": {"method": "r²SCAN", "program": "dft", "energy_above_hull_meV_per_atom": 12, "magnetic_order": "none"}, "notes_on_the_results": {"notes": ["The free electrons' plasma energy is 4.19 eV (4.7 across c and 3.0 along c). The plasmon is given for light polarised across c, where the crystal conducts best. That polarisation's ε₁ first rises through zero at 2.26 eV, but with an ε₂ of 11 that is too damped to count as a plasmon. The lowest zero that is sharp, or has little loss, is the plasmon at 11.46 eV.", "For light polarised across c, the ε₂ of the transitions between bands is already over 1 at 0.3 eV, the lowest energy that is looked at, so no onset is given. A clear window, in which it stays under 1 just above the plasmon, is looked for only where the plasmon lies under 5 eV.", "The absorption of a small sphere of it in water has no strong, clear peak between 0.5 and 5 eV, but rises to 69 μm² per μm³ by 5 eV. The sphere's plasmon needs ε₁ near −3.5 and a small ε₂.", "From 2.44 eV to 3.41 eV, ε₁ is negative for one polarisation and positive for another, and that is the widest of several such stretches. But to count as hyperbolic it has to be larger in size than ε₂ in both, and no such range is 0.05 eV wide. Within that stretch it comes nearest at 3.00 eV, where ε is −1.8 + 8.9i across c and 2.0 + 10i along c."]}, "run_times": {"this_property": ["r²SCAN single point with independent-particle optics (8 atoms, 450 k-points, 155 bands, k·p interpolation between the k-points): 2.1 min on 4 vCPUs (AMD EPYC)."]}}